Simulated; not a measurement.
{"formula": "VW2Ru9", "space_group": "P4/mmm", "property": "optical response and colour of a metal", "method": {"name": "r²SCAN", "program": "dft", "known_error": "In our tests on 21 metals, its reflectance near 633 nm missed the measured one by 4 percentage points in the median, but by 19 to 28 in copper, TiN and AuAl₂, and in an earlier test by 38 in VN."}, "notes": ["The spectrum is that of independent particles, without local fields or spin–orbit coupling. The free electrons' damping isn't calculated, but taken as 0.1 eV. The transitions between bands are smeared by 0.1 eV, and their lifetimes, which would smooth peaks and dips, are left out.", "A reflectance is a flat surface's at normal incidence, and the colour is that of its mirror reflection in daylight. They and ε are means over polarisations. The film is free-standing and has that mean ε, and the sunlight is AM1.5G. The sphere is far smaller than the wavelength, and a value for a range is a mean over photon energy.", "The lowest plasmon is taken as the first energy at which ε₁ rises through zero with an ε₂ under 2, or under 5 if that zero is sharp. The strongest peak of energy loss can lie far higher. Over 8 eV ε₁ often grazes zero, so the plasmon can be many eV wide, and another zero could have counted. Its energy hasn't been tested against measurement."], "structure": {"cell": {"a": 3.817, "c": 11.426}, "sites": [["V", "1a", 0, 0, 0], ["W", "2g", 0, 0, 0.3306], ["Ru", "1c", 0.5, 0.5, 0], ["Ru", "2e", 0, 0.5, 0.5], ["Ru", "2h", 0.5, 0.5, 0.332], ["Ru", "4i", 0, 0.5, 0.1635]], "relaxed_in": "r²SCAN", "starting_structure": "a calculated one from the Alexandria database"}, "values": {"unscreened_plasma_energy_of_free_electrons_eV": 7.2, "least_unscreened_plasma_energy_over_polarisations_eV": 6.81, "polarisation_of_plasmon_and_onset": "none, as they are those of the mean ε", "lowest_plasmon_eV": 10.24, "interband_onset_eV": null, "reflectance_percent": {"450 nm": 66, "550 nm": 69, "633 nm": 66, "650 nm": 67}, "permittivity_at_633_nm": {"ε1": -6.2, "ε2": 37}, "interband_ε2": {"0.5 eV": 117, "0.75 eV": 55, "1 eV": 62, "1.25 eV": 52, "1.5 eV": 54, "2 eV": 38, "3 eV": 30, "5 eV": 10}, "plasmonic_quality_−ε1/ε2_at_633_nm": 0.17, "colour_CIELAB": {"L*": 86, "a*": -2, "b*": 1, "C*": 2}, "sunlight_absorbed_by_an_opaque_piece_percent": 27, "daylight_through_a_10_nm_film_percent": 9, "width_of_hyperbolic_range_eV": 0.0, "absorption_of_a_small_sphere_in_water_um2_per_um3": {"400 to 700 nm": 7.3, "700 to 1350 nm": 2.5}, "mean_interband_ε2_from_800_to_2500_nm": 61}, "ground_state": {"method": "r²SCAN", "program": "dft", "energy_above_hull_meV_per_atom": 66, "magnetic_order": "none"}, "notes_on_the_results": {"notes": ["The free electrons' plasma energy is 7.20 eV (7.4 across c and 6.8 along c). With the transitions between bands, the lowest plasmon lies at 10.24 eV, where the mean ε₁ rises through zero and ε₂, with the free electrons' part, is 1.4.", "The mean ε₂ of the transitions between bands is already over 1 at 0.3 eV, the lowest energy that is looked at, so no onset is given. A clear window, in which it stays under 1 just above the plasmon, is looked for only where the plasmon lies under 5 eV.", "The absorption of a small sphere of it in water has no strong, clear peak between 0.5 and 5 eV, but rises to 30 μm² per μm³ by 5 eV. The sphere's plasmon needs ε₁ near −3.5 and a small ε₂."]}, "run_times": {"this_property": ["r²SCAN single point with independent-particle optics (12 atoms, 384 k-points, 192-point k-mesh for the optics, 209 bands, k·p interpolation between the k-points): 4.2 min on 4 vCPUs (Intel Xeon)."]}}